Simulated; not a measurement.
{"formula": "Mn2TiO4", "space_group": "P4_322", "property": "band gap", "method": {"name": "HSE06, without phonons or spin–orbit coupling", "program": "dft", "known_error": "In our tests on 44 magnetic insulators of 3d metals, HSE06 missed the measured gap, mostly an edge of absorption, by 0.7 eV on average, and was usually too wide."}, "notes": ["The least direct gap is taken within one spin.", "Excitations within a partly filled d shell can absorb light far below this gap.", "The remaining notes are on the crystal's structure and ground state.", "r²SCAN+U can choose the wrong magnetic order, or give one to a crystal that really has none."], "values": {"band_gap_eV": 2.77, "gap_type": "between opposite spins", "valence_top_at": "Γ", "conduction_bottom_at": "Γ", "least_direct_gap_eV": 2.87, "least_direct_gap_at": "Γ", "sizes_of_the_largest_moments_within_atomic_spheres_μB": {"Mn": 4.2}}, "measured": ["Measured: ordered moment 4.9 μB (α, for Mn, Mn I site, neutron diffraction).", "Measured: ordered moment 4.8 μB (α, for Mn, Mn II and Mn III sites, neutron diffraction)."], "structure": {"cell": {"a": 6.169, "c": 8.588}, "sites": [["Mn", "4a", 0, 0.2527, 0], ["Mn", "4c", 0.2512, 0.2512, 0.625], ["Ti", "4b", 0.5, 0.245, 0], ["O", "8d", 0.0354, 0.2716, 0.2538], ["O", "8d", 0.2702, 0.4845, 0.0209]], "relaxed_in": "r²SCAN+U (U = 1.7 eV on Mn and 1.4 eV on Ti)", "starting_structure": "a calculated one from the Materials Project"}, "ground_state": {"method": "r²SCAN+U", "program": "dft", "energy_above_hull_meV_per_atom": 0, "band_gap_eV": 1.78, "magnetic_order": "ferrimagnetic"}, "notes_on_the_results": {"notes": ["The valence top is in the spin of the positive moments, and the conduction bottom in the other."]}, "run_times": {"this_property": ["HSE06 single point with band energies (28 atoms, 32 k-points, bands at 2 k-points, spin-polarised): 4.1 min on 16 vCPUs (AMD EPYC)."]}}